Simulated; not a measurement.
{"formula": "NpB2O6", "space_group": "C2", "property": "band gap", "method": {"name": "HSE06, without phonons or spin–orbit coupling", "program": "dft", "known_error": "We have no test on such magnets, and in our tests on four magnetic dioxides of actinides HSE06 missed the measured gap by 0.3 eV on average."}, "notes": ["Whether the gap is direct is judged in the zone of the magnetic cell, which is twice as large as the crystal's primitive cell and folds its bands.", "Spin–orbit coupling, which is left out, splits a partly filled f shell, and may change this gap markedly.", "The remaining notes are on the crystal's structure and ground state.", "A partly filled 5f shell has several states in r²SCAN, and a calculation can end in one that is up to 0.1 eV per atom above the lowest, with another gap and another ranking of the magnetic orders.", "The ground state's moments on neptunium are the spins alone, without the orbital moments that spin–orbit coupling brings. The real moments on neptunium, and their order, may be quite different, or they may vanish.", "r²SCAN puts the filled 5f levels of neptunium too high and the empty ones too low, so the real gap may be much wider than r²SCAN's, as it was by 1.5 to 2 eV in our tests of three dioxides.", "r²SCAN+rVV10 can choose the wrong magnetic order, or give one to a crystal that really has none."], "caution": "The crystal's structure or ground state is in some doubt; see the notes after the results.", "structure": {"cell": {"a": 10.246, "b": 4.152, "c": 5.551, "beta": 108.33}, "sites": [["Np", "2a", 0, 0, 0], ["B", "4c", 0.1988, 0.5941, 0.3988], ["O", "4c", 0.0946, 0.4833, 0.2076], ["O", "4c", 0.1134, 0.9952, 0.821], ["O", "4c", 0.2148, 0.9251, 0.4009]], "relaxed_in": "r²SCAN+rVV10", "starting_structure": "a guess, made by putting other elements into another crystal's structure, and relaxing or resizing it with learned potentials"}, "values": {"band_gap_eV": 3.64, "gap_type": "indirect, but nearly direct", "least_direct_gap_eV": 3.66, "band_gap_with_spin_orbit_eV": null, "sizes_of_the_largest_moments_within_atomic_spheres_μB": {"Np": 0.79}}, "ground_state": {"method": "r²SCAN+rVV10", "program": "dft", "energy_above_hull_meV_per_atom": 0, "band_gap_eV": 1.1, "band_gap_with_spin_orbit_eV": 0.78, "magnetic_order": "antiferromagnetic", "kind_of_order_is_decided_in_this_method": false}, "notes_on_the_results": {"notes": ["HSE06 with spin–orbit coupling isn't set up here for magnets. The change that the coupling makes in r²SCAN+rVV10 would leave a gap of 3.32 eV, but what it does to this partly filled shell there needn't hold in HSE06.", "The remaining notes are on the crystal's structure and ground state.", "The magnetic order is undecided, since the lowest states are too close to rank with confidence.", "The gap depends on the order: in r²SCAN+rVV10 and on the same k-points, another state, with a net moment of 1.0 μB per formula unit, has a gap that is 0.12 eV narrower."]}, "run_times": {"this_property": ["HSE06 single point with band energies, 2 runs (18 atoms, 40 k-points, bands at 5 k-points, spin-polarised): 5.1 to 7.9 min each on 16 vCPUs (AMD EPYC).", "PBEsol+U single point, 2 runs (18 atoms, 18 k-points, spin-polarised): 16 to 31 s each on 4 vCPUs (AMD EPYC).", "PBEsol+U search for the lowest filling of the orbitals (18 atoms, 18 k-points, spin-polarised, light settings): 94 s on 4 vCPUs (AMD EPYC).", "Together these used 3.6 vCPU-hours."]}}